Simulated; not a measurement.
{"formula": "Ti2AuSn", "space_group": "P4/mmm", "property": "relaxed structure and formation energy", "method": {"name": "r²SCAN", "program": "our DFT code", "known_error": "On alloys and other crystals with few anions or none in our tests, it missed measured formation enthalpies by 0.05 eV per atom and volumes by 1.5% on average. Its competing phases and elements may have used any of our builds. Put on one zero, their energies agreed within 0.13 meV per atom in nine of ten, but about one magnetic run in fifty ended in another state."}, "notes": ["A learned potential took the relaxation's first steps, and DFT finished it. No distortion of lower symmetry was looked for, except any that an order of spins or orbitals brings, so the crystal may be unstable against one.", "The values with spin–orbit coupling rest on a further run, with no atom moved and the spins started along c. All the others leave it out. In our tests on six compounds, our DFT code and VASP differed by 0.01 eV per atom on average in the coupling's effect on the formation energy.", "The hull is built from a list of measured and predicted phases of these elements, in the same method. Most of those were relaxed by a learned potential and then loosely by DFT, which in a few left the potential's cell as it was.", "In our tests the cohesive energies of 22 transition metals missed by 0.4 eV per atom on average, and a compound carries its elements' errors in proportion.", "The states at the Fermi level are averaged over about 0.1 eV.", "The formation energy is relative to ω-Ti (lower in r²SCAN than its usual form), fcc Au and grey Sn.", "Our list of phases has no other structure of this formula, so none was compared.", "r²SCAN puts grey tin, the reference for Sn, about 0.1 eV per atom too far below white tin, the metal (against the real difference in Mehl et al., arXiv:2010.07168). So a metal's formation energy can be about 0.1 eV too high for each Sn atom, as our fit to measured intermetallics also finds, with a wide scatter. That changes its energy above the hull only where elemental Sn is a competing phase.", "r²SCAN can give a metal moments that are too large, or that the real one lacks, and can choose the wrong order."], "structure": {"cell": {"a": 4.116, "c": 4.251}, "sites": [["Ti", "2e", 0, 0.5, 0.5], ["Au", "1a", 0, 0, 0], ["Sn", "1c", 0.5, 0.5, 0]], "relaxed_in": "r²SCAN", "before_relaxation": {"source": "a calculated one from the Alexandria database", "space_group": "P4/mmm", "cell": {"a": 4.129, "c": 4.213}, "sites": [["Ti", "2e", 0, 0.5, 0.5], ["Au", "1a", 0, 0, 0], ["Sn", "1c", 0.5, 0.5, 0]]}}, "values": {"formation_energy_eV_per_atom": -0.446, "energy_above_hull_meV_per_atom": 0, "cohesive_energy_eV_per_atom": 4.46, "band_gap_eV": 0.0, "states_at_fermi_level_per_eV_per_atom": 0.33, "unenhanced_sommerfeld_coefficient_mJ_per_K2_per_mol_of_atoms": 0.77, "density_g_per_cm3": 9.48, "volume_Å3_per_atom": 18.01, "magnetic_order": "antiferromagnetic", "kind_of_order_is_decided_in_this_method": true, "net_moment_μB_per_formula_unit": 0.0, "formation_energy_with_spin_orbit_eV_per_atom": -0.464, "band_gap_with_spin_orbit_eV": 0.0, "states_at_fermi_level_with_spin_orbit_per_eV_per_atom": 0.33, "dimensions_of_bonding": 3, "is_polar": false, "nearest_neighbours_Å": {"Au–Sn": 2.91, "Ti–Ti": 2.91}, "neighbours": {"Ti": "4 Ti at 2.91 Å, 4 Au at 2.96 Å and 4 Sn at 2.96 Å [cuboctahedron]", "Au": "4 Sn at 2.91 Å and 8 Ti at 2.96 Å [cuboctahedron]", "Sn": "4 Au at 2.91 Å and 8 Ti at 2.96 Å [cuboctahedron]"}, "lowest_mixture_of_other_formulas": [{"formula": "Ti6Sn5", "space_group": "P6_3/mmc", "share_of_atoms": 0.55, "formation_energy_eV_per_atom": -0.397, "structure_is_from": "the Materials Project"}, {"formula": "TiAu", "space_group": "Pmma", "share_of_atoms": 0.3, "formation_energy_eV_per_atom": -0.478, "structure_is_from": "the Materials Project"}, {"formula": "TiAu2", "space_group": "Cmcm", "share_of_atoms": 0.15, "formation_energy_eV_per_atom": -0.489, "structure_is_from": "our own calculations"}], "energy_above_that_mixture_meV_per_atom": -11}, "run_times": {"relaxation_and_ground_state": ["The learned potential PET-MAD, first guess at the structure, which DFT may not use (4 atoms): 10 s on 4 vCPUs (AMD EPYC).", "Our DFT code, r²SCAN single point, 12 runs: from 5 s (4 atoms, 432 k-points, light settings) to 35 s (16 atoms, 108 k-points, spin-polarised, light settings) on 4 vCPUs (AMD EPYC), summing to 3.2 min.", "Our DFT code, r²SCAN single point (8 atoms, 576 k-points, spin-polarised): 18 s on 16 vCPUs (AMD EPYC).", "Our DFT code, r²SCAN relaxation (4 atoms, 588 k-points, spin-polarised, 5 steps): 14 s on 4 vCPUs (AMD EPYC).", "Our DFT code, r²SCAN relaxation, 3 runs (spin-polarised): from 14 s (8 atoms, 250 k-points, 6 steps) to 18 s (8 atoms, 576 k-points, 4 steps) on 16 vCPUs (AMD EPYC), summing to 48 s.", "Our DFT code, r²SCAN single point with band energies (8 atoms, 576 k-points, bands at 160 k-points, spin-polarised): 24 s on 16 vCPUs (AMD EPYC).", "Our DFT code, r²SCAN single point with density of states (8 atoms, 128 k-points, 1,024-point k-mesh for the density of states, spin-polarised): 14 s on 16 vCPUs (AMD EPYC).", "Our DFT code, r²SCAN+SOC single point with density of states (8 atoms, 128 k-points, 1,024-point k-mesh for the density of states): 29 s on 16 vCPUs (AMD EPYC).", "Together these used 50 vCPU-minutes."]}}